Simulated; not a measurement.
{"reaction": "[IrCl₃(H₂O)₃]⁺ + e⁻ ⇌ [IrCl₃(H₂O)₃]", "what": "Reduction of Ir(IV) with 3 × chloride, at a net charge of +1, to Ir(III), with no proton", "ligand": {"name": "chloride", "as_a_neutral_molecule": "HCl", "SMILES_without_its_movable_protons,_and_with_its_donors_numbered": "[Cl-:1]"}, "about": "An equilibrium in water at 25 °C and infinite dilution, of the sort that decides what wet etches, cleans and polishes dissolve and keep in solution. A complex here has one central atom, and is given in its lowest form found, with whatever number of bound waters that has. Ions and ligands are crossed to fill series, so many of these species would really precipitate, polymerise or react further, or form too slowly to be seen, and none of that is considered.", "series": ["Reduction of M(IV) with 3 × chloride, at a net charge of +1, to M(III), with no proton", "Reduction of Ir(IV) with 3 × L, at a net charge of +1, to Ir(III), with no proton", "Reduction of Ir(IV) with n × chloride, at a net charge of +4 − n, to Ir(III), with no proton", "Reduction of Ir(IV) with 3 × chloride, at a net charge of q, to Ir(III), with no proton"], "method": {"solvent": "There are two models of the water, both inside a continuum. The fuller one gives each solute 12 explicit outer waters, beyond any that are bound to its centre. The other has no outer waters. The continuum has no hydrogen bonds, and hydrates small or highly charged ions too weakly, so without outer waters a reaction that neutralises charge is often too favourable by many powers of ten.", "structures": "The learned potential OrbMol-v2, with a cheap continuum and corrections from DFT, searched the number of bound waters, the donors, the protons' places, the shape and the conformation. The lowest forms were then relaxed in B3LYP-D4 by PySCF, in C-PCM water with SMD's radii, with def2-SVP on H to F, def2-TZVP on heavier atoms (less the main groups' f functions), and diffuse functions on N, chalcogens and halogens. They were ranked by their free energy in ωB97M-V, the main method, less 8 kJ/mol for each bound water, which is our estimate of its gain from outer waters. The lowest was given outer waters, as were any close second and any likely form with one or two more bound waters, which may last only among outer ones. The lowest of those was then taken, by that method and the potential's vibrations, or by DFT's own where those were in doubt. It's used in every method. The model with no outer waters uses the form from which that cluster was begun, which needn't be its own lowest. Except under its clusters, a species is described below as it is with no outer waters.", "outer_waters": "The learned potential searched about 250 arrangements of the outer waters on that form, and B3LYP-D4 relaxed the whole of the likeliest cluster in which the solute keeps its protons and ligands. Its vibrations are from one-sided differences of DFT's forces, less the potential's estimate of their anharmonic error. A solute X has the chemical potential of X(H₂O)₁₂, less that of (H₂O)₁₂ at a twelfth of the liquid's concentration. One minimum so stands for the liquid's many arrangements. Bound waters may come off as it relaxes, which leaves more than 12 outer ones, and those further ones are subtracted at water's own chemical potential. The solute's conformation isn't searched again among the waters, so it may keep an inner hydrogen bond that they would really open. A free ligand, or an ion with only water's ligands, usually has the mean of two or three independent searches. Any CCSD(T) value with outer waters is ωB97M-V's, plus what CCSD(T) changes in the reaction without them, in which each proton is for this counted as H₃O⁺ less H₂O. There is none if a species has another form among the waters.", "free_energies": "All methods share the terms for nuclear motion: a rigid rotor with B3LYP-D4's unscaled harmonic vibrations, from differences of its forces, with Grimme's free-rotor entropy for modes under about 100 cm⁻¹. Small imaginary wavenumbers, which waters' nearly free turns often give, count as real. The terms include the spin's multiplicity and the symmetry number, which for a complex and its clusters is that of its donors on the nearest ideal polyhedron, halved if it's chiral and its ligand isn't. A linear complex has the whole molecule's, if that is larger. Other forms, conformers and orbital degeneracy aren't counted. Solutes are at 1 mol/L, and water is the pure liquid.", "energies": "Final energies are single points by PySCF, in the def2-TZVPD basis with density fitting, in SMD's continuum of water at 25 °C, with SMD18's radii for Br and I and at least 2 Å for each metal. Elements past Kr have def2's scalar-relativistic core potentials, and there is no other relativity, no spin–orbit coupling and no counterpoise correction. The second continuum is C-PCM, with 1.2 times the van der Waals radii (1.32 Å for H, and at least 2.4 Å for metals) and no surface tensions. The values in a vacuum are on the same structures. There most ions with two or more negative charges don't bind their last electrons, which only the basis holds in. Open shells are unrestricted. Several fillings of the centre's open shell were tried where its levels lie close.", "water": "With outer waters, a water molecule's chemical potential is the step from (H₂O)₁₂ to (H₂O)₁₃, by the means of about 16 searches of each. Without them, it's that of one molecule in the continuum, at 55.34 mol/L.", "protons": "With outer waters, the proton's chemical potential is calculated, as the step from (H₂O)₁₂ to H⁺(H₂O)₁₂. Without them it isn't calculated: its hydration free energy is −1112.5 kJ/mol, which Tissandier and colleagues derived from measurements (as given by Kelly, Cramer and Truhlar, J. Phys. Chem. B 111, 408).", "electrons": "The electron is at the standard hydrogen electrode, with H₂ gas at 1 bar calculated in the same method.", "properties": "Charges, spins and Wiberg's bond orders are of ωB97M-V's orbitals in SMD, in intrinsic atomic orbitals that are built on the free atoms' Hartree–Fock orbitals. The frontier levels are that calculation's too, where the lowest empty one is often a diffuse state, and the dipole is about the centre of mass.", "tests": "Of 464 species that were searched again with twice the starts, 13 came out over 14 kJ/mol lower with outer waters, which is 2.5 powers of ten in a constant, and 13 as much higher. The largest fall was 25 kJ/mol. Of 925 searches of outer waters on ions that had several, 1 ended over 25 kJ/mol above their middle one, or the lower of two. Such a stray is left out, but wouldn't be noticed in a complex with a ligand, which nearly always has only one. In 189 reactions with no outer waters, ωB97M-V/def2-QZVPPD was 2.9 kJ/mol from the main method on average (4.2% of their free energies' mean size). In 189 reactions with no outer waters, ωB97M-V by Psi4 was 0.9 kJ/mol from the main method on average (1.3% of their free energies' mean size).", "runs": "The runs below include those on rival forms, whose warnings needn't apply to the forms that are used."}, "results": [{"model": "with 12 outer waters", "equation": "[IrCl₃(H₂O)₃]⁺ + e⁻ ⇌ [IrCl₃(H₂O)₃]", "known_error": "Against 76 potentials that were measured, or follow from measured constants, ωB97M-V's values with 12 outer waters were 0.20 V off on average (34% of their mean size), with a mean error of +0.12. The other methods' average misses were: PBE0-D3(BJ) 0.19, r²SCAN-D4 0.31, CCSD(T) 0.08 (on 12). Between like-charged cases that differ only in the ion or the ligand, the 104 changes were off by 35% of their measured mean size, and 96% of the 83 of 0.2 V or more had the right sign. Within one oxidation state, the 46 changes were off by 14% of their measured mean size, and 100% of the 35 of 0.2 V or more had the right sign. The check of ωB97M-V, whose marks were 0.3 V, 50% and 85%, was passed. For the 4 with this case's charges, the mean error was +0.19. For the 6 with this ligand, the mean error was +0.02, with a standard deviation of 0.19. Too few have this ion to give an error for those.", "scatter": "Independent searches of one solute's outer waters scatter by about 6 kJ/mol, which here is a standard deviation of about 0.08 in the value.", "standard potential against the hydrogen electrode, in V": {"ωB97M-V": 1.76, "PBE0-D3(BJ)": 1.53, "r²SCAN-D4": 1.18}, "agreement": "The 3 methods agree in sign, and span 0.58, or 33% of ωB97M-V's value. They share the structures and the model of the water, whose errors aren't in that spread."}, {"model": "with no outer waters", "equation": "[IrCl₃(H₂O)₃]⁺ + e⁻ ⇌ [IrCl₃(H₂O)₃]", "known_error": "Against 76 potentials that were measured, or follow from measured constants, ωB97M-V's values with no outer waters were 0.47 V off on average (83% of their mean size), with a mean error of +0.43. The other methods' average misses were: PBE0-D3(BJ) 0.36, r²SCAN-D4 0.27, LC-ωPBE-D3(BJ) 0.44, CCSD(T) 0.29 (on 12). Between like-charged cases that differ only in the ion or the ligand, the 104 changes were off by 29% of their measured mean size, and 99% of the 83 of 0.2 V or more had the right sign. Within one oxidation state, the 46 changes were off by 18% of their measured mean size, and 100% of the 35 of 0.2 V or more had the right sign. The check of ωB97M-V, whose marks were 0.3 V, 50% and 85%, was missed. For the 4 with this case's charges, the mean error was +0.48. For the 6 with this ligand, the mean error was +0.51, with a standard deviation of 0.38. Too few have this ion to give an error for those.", "standard potential against the hydrogen electrode, in V": {"ωB97M-V": 2.16, "PBE0-D3(BJ)": 1.72, "r²SCAN-D4": 1.44, "LC-ωPBE-D3(BJ)": 1.91}, "agreement": "The 4 methods agree in sign, and span 0.72, or 33% of ωB97M-V's value. They share the structures and the model of the water, whose errors aren't in that spread.", "in_another_continuum": {"ωB97M-V in C-PCM": 2.51}}], "free_energy's_parts_kJ_per_mol, with H₂ as the reductant": {"ωB97M-V energy in a vacuum": 667.4, "ωB97M-V SMD solvation": 255.7, "the protons' cited hydration": -1112.5, "B3LYP-D4 nuclear motion, with spin and symmetry": -19.1, "total with no outer waters": -208.6, "ωB97M-V change to the model with outer waters": 38.4, "total with 12 outer waters": -170.2}, "species": [{"species": "[IrCl₃(H₂O)₃]⁺", "spin": "doublet", "spins_tried": ["doublet"], "ωB97M-V_⟨S²⟩": 0.754, "coordination_number": 6, "shape": "octahedral", "opposite_each_other": ["Cl and H₂O", "Cl and H₂O", "Cl and H₂O"], "bonds_to_the_centre": [{"donor": "Cl", "B3LYP-D4_lengths_Å": [2.266, 2.286, 2.304], "ωB97M-V_bond_orders": [0.82, 0.74, 0.69]}, {"donor": "H₂O", "B3LYP-D4_lengths_Å": [2.079, 2.1, 2.111], "ωB97M-V_bond_orders": [0.34, 0.31, 0.3]}], "ωB97M-V_charges_e": {"Ir": 1.39, "Cl, on average": -0.38, "H₂O, on average": 0.25}, "ωB97M-V_spin_on_the_centre": 0.76, "most_positive_proton": {"on": "O", "ωB97M-V_charge_e": 0.462, "B3LYP-D4_bond_length_Å": 0.977}, "ωB97M-V_levels_eV": {"highest filled": -10.285, "lowest empty": -3.486}, "ωB97M-V_dipole_D": 16.94, "ωB97M-V_SMD_solvation_energy_kJ_per_mol": -391.3, "B3LYP-D4_zero_point_energy_kJ_per_mol": 213.9, "symmetry_number": 3, "searched": {"relaxations by the learned potential": 528, "constitutions ranked by DFT": 14, "forms that DFT began to relax": 14}, "B3LYP-D4_harmonic_wavenumbers_cm⁻¹": "45 132 139 149 161 165 179 185 195 211 226 228 315 350 364 408 413 446 589 597 641 828 849 874 1590 1599 1613 3664 3675 3678 3739 3753 3756", "B3LYP-D4_atoms_Å": "Ir 0.000 0.000 0.000; Cl 1.791 1.347 0.338; Cl -1.482 1.493 0.938; Cl -0.412 0.773 -2.111; O -1.518 -1.405 -0.205; O 0.241 -0.845 1.907; O 1.232 -1.486 -0.856; H -1.907 -1.732 0.629; H -1.282 -2.189 -0.738; H 1.028 -1.410 2.029; H 0.195 -0.241 2.673; H 1.743 -1.227 -1.646; H 1.859 -1.915 -0.244", "its_clusters_with_outer_waters": [{"hydrogen_bonds_given_to_the_outer_waters": 6, "hydrogen_bonds_taken_from_them": 3, "ωB97M-V_charge_on_them_e": 0.62, "B3LYP-D4_bonds_to_the_centre_Å": {"Cl": [2.291, 2.299, 2.352], "H₂O": [2.041, 2.043, 2.104]}, "ωB97M-V_chemical_potential_less_that_with_no_outer_waters_kJ_per_mol": -64.4}], "the_first_cluster's_B3LYP-D4_atoms_Å": "Ir 0.000 0.000 0.000; Cl 0.191 2.162 -0.758; Cl -1.474 0.650 1.715; Cl -1.763 -0.541 -1.360; O -0.031 -1.888 0.781; O 1.656 0.254 1.165; O 1.321 -0.647 -1.504; H 0.141 -1.899 1.792; H 0.640 -2.505 0.332; H 2.471 0.548 0.646; H 1.621 0.560 2.139; H 1.067 -0.323 -2.438; H 2.230 -0.274 -1.320; O 0.781 0.182 -3.888; H 1.293 1.029 -3.996; H -0.151 0.429 -3.987; O 3.503 0.573 -0.582; H 3.734 1.414 -1.051; H 4.335 0.083 -0.365; O 2.223 2.457 -4.121; H 2.774 2.479 -4.918; H 2.848 2.603 -3.371; O 1.485 0.795 3.657; H 2.330 0.931 4.113; H 0.966 1.635 3.760; O 0.408 -1.863 3.328; H 0.728 -0.965 3.553; H 1.155 -2.464 3.548; O 3.932 2.851 -1.982; H 3.705 3.655 -1.490; H 4.868 2.980 -2.285; O 3.386 -2.182 1.524; H 2.762 -1.434 1.561; H 3.230 -2.681 2.358; O 6.495 3.075 -2.881; H 6.598 3.757 -3.563; H 7.135 3.320 -2.194; O -0.148 2.943 3.586; H -0.661 2.533 2.863; H 0.255 3.731 3.189; O 5.524 -1.060 0.227; H 4.880 -1.534 0.805; H 6.164 -0.658 0.833; O 2.618 -3.513 3.826; H 2.487 -4.473 3.761; H 3.085 -3.376 4.665; O 1.797 -3.316 -0.402; H 2.506 -3.031 0.225; H 1.877 -2.697 -1.149"}, {"species": "[IrCl₃(H₂O)₃]", "spin": "singlet", "spins_tried": ["singlet"], "coordination_number": 6, "shape": "octahedral", "opposite_each_other": ["Cl and Cl", "Cl and H₂O", "H₂O and H₂O"], "bonds_to_the_centre": [{"donor": "Cl", "B3LYP-D4_lengths_Å": [2.344, 2.383, 2.383], "ωB97M-V_bond_orders": [0.58, 0.47, 0.47]}, {"donor": "H₂O", "B3LYP-D4_lengths_Å": [2.077, 2.077, 2.128], "ωB97M-V_bond_orders": [0.38, 0.38, 0.29]}], "ωB97M-V_charges_e": {"Ir": 1.09, "Cl, on average": -0.58, "H₂O, on average": 0.22}, "most_positive_proton": {"on": "O", "ωB97M-V_charge_e": 0.446, "B3LYP-D4_bond_length_Å": 0.975}, "ωB97M-V_levels_eV": {"highest filled": -8.933, "lowest empty": 0.386}, "ωB97M-V_dipole_D": 6.9, "ωB97M-V_SMD_solvation_energy_kJ_per_mol": -135.7, "B3LYP-D4_zero_point_energy_kJ_per_mol": 212.2, "symmetry_number": 2, "searched": {"relaxations by the learned potential": 352, "constitutions ranked by DFT": 9, "forms that DFT began to relax": 11}, "B3LYP-D4_harmonic_wavenumbers_cm⁻¹": "90 99 121 128 132 135 162 168 171 179 210 217 301 304 327 407 443 481 626 667 678 758 783 813 1579 1600 1602 3670 3676 3693 3740 3745 3767", "B3LYP-D4_atoms_Å": "Ir 0.000 0.000 0.000; Cl 0.459 0.518 2.280; Cl -0.274 -0.535 -2.306; Cl -2.315 0.143 0.339; O -0.013 -2.034 0.418; O 2.102 -0.093 -0.323; O 0.128 2.029 -0.426; H -0.116 -2.559 -0.398; H 2.320 -0.587 -1.134; H 0.263 2.547 0.391; H -0.682 2.389 -0.831; H -0.755 -2.298 0.993; H 2.574 -0.547 0.399", "its_clusters_with_outer_waters": [{"hydrogen_bonds_given_to_the_outer_waters": 6, "hydrogen_bonds_taken_from_them": 7, "ωB97M-V_charge_on_them_e": 0.26, "B3LYP-D4_bonds_to_the_centre_Å": {"Cl": [2.371, 2.391, 2.401], "H₂O": [2.07, 2.09, 2.109]}, "ωB97M-V_chemical_potential_less_that_with_no_outer_waters_kJ_per_mol": -33.1}], "the_first_cluster's_B3LYP-D4_atoms_Å": "Ir 0.000 0.000 0.000; Cl -0.104 1.293 2.008; Cl 0.183 -1.278 -2.024; Cl -2.361 0.052 -0.207; O -0.132 -1.732 1.163; O 2.100 -0.056 0.180; O 0.161 1.703 -1.166; H -0.455 -2.516 0.624; H 2.493 -0.899 -0.172; H 1.104 2.034 -1.193; H -0.401 2.493 -0.880; H -0.825 -1.612 1.876; H 2.421 0.037 1.128; O 4.115 2.723 3.041; H 3.802 1.792 2.951; H 4.982 2.741 2.607; O 0.527 5.637 0.520; H 1.155 4.999 0.935; H 0.175 6.162 1.255; O -1.257 3.829 -0.582; H -1.928 3.586 0.096; H -0.672 4.502 -0.156; O -2.204 -1.357 2.793; H -2.029 -0.740 3.521; H -2.689 -0.827 2.133; O -0.965 -3.716 -0.371; H -0.691 -3.275 -1.199; H -0.396 -4.499 -0.302; O 2.086 3.579 1.399; H 1.416 2.899 1.619; H 2.843 3.393 2.008; O 3.847 -2.120 3.451; H 3.611 -2.413 4.344; H 3.260 -2.639 2.839; O 2.896 0.273 2.683; H 2.023 0.412 3.089; H 3.247 -0.581 3.058; O 2.951 -2.382 -0.865; H 2.237 -2.409 -1.530; H 3.783 -2.409 -1.364; O 2.732 2.435 -1.017; H 2.598 2.942 -0.178; H 2.883 1.524 -0.699; O 2.197 -3.329 1.670; H 1.399 -2.764 1.688; H 2.572 -3.142 0.784; O -3.146 2.818 1.202; H -2.741 2.828 2.084; H -2.956 1.917 0.865"}], "run_times": ["a search by a learned potential (OrbMol-v2, with a cheap continuum), with single points by B3LYP-D4 in C-PCM water in PySCF, 3 runs (3 to 16 atoms): 18 to 143 s each on 8 vCPUs (AMD EPYC).", "relaxation of the likeliest forms by B3LYP-D4 in C-PCM water, in PySCF, 4 runs (13 to 16 atoms): 182 to 1,473 s each on 8 vCPUs (AMD EPYC, Intel Xeon).", "a search by a learned potential (OrbMol-v2, with a cheap continuum), with single points and forces by B3LYP-D4 in C-PCM water in PySCF, 3 runs (16 atoms): 227 to 234 s each on 8 vCPUs (AMD EPYC).", "relaxation of the likeliest forms by B3LYP-D4 in C-PCM water, in PySCF (3 atoms): 17 s on 4 vCPUs (AMD EPYC).", "vibrations by B3LYP-D4 in C-PCM water, in PySCF, 2 runs (2 to 3 atoms): 5 to 7 s each on 4 vCPUs (AMD EPYC).", "def2-TZVPD single points in PySCF, in four functionals in SMD water, and in ωB97M-V also in C-PCM and a vacuum, 12 runs (2 to 13 atoms): 5 to 536 s each on 4 vCPUs (AMD EPYC).", "vibrations by B3LYP-D4 in C-PCM water, in PySCF, 2 runs (13 atoms): 192 to 261 s each on 16 vCPUs (AMD EPYC, Intel Xeon).", "a search of outer waters by a learned potential (OrbMol-v2, with a cheap continuum), 2 runs (49 atoms): 512 to 881 s each on 32 vCPUs (AMD EPYC, Intel Xeon).", "relaxation with outer waters by B3LYP-D4 in C-PCM water, in PySCF, 2 runs (49 atoms): 1,005 to 1,986 s each on 16 vCPUs (AMD EPYC).", "vibrations with outer waters by B3LYP-D4 in C-PCM water, in PySCF, 5 runs (49 atoms): 1,398 to 2,083 s each on 32 vCPUs (AMD EPYC).", "def2-TZVPD single points in PySCF, in three functionals in SMD water, 2 runs (49 atoms): 1,322 to 1,591 s each on 16 vCPUs (AMD EPYC).", "relaxation by B3LYP-D4 in C-PCM water, in PySCF (2 atoms): 17 s on 4 vCPUs (AMD EPYC)."]}